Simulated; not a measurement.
{"property": "core-level binding energies and their shifts (XPS)", "molecule": "SiH4", "molecule_name": "silane", "structure_from": "One conformer of a single free molecule, which r²SCAN+rVV10 in our DFT code relaxed from the learned potential OrbMol's. Some such vapours are largely dimers, and some of these compounds may never have been made.", "series": ["Core levels of the hydrides of Si, P, S and Cl, as free molecules, changing the element", "Core levels of the chlorosilanes, as free molecules, changing the number of Cl", "Core levels of the methylsilanes, as free molecules, changing the number of methyl groups", "Core levels of the dimethylaminosilanes, as free molecules, changing the number of amino groups", "Core levels of the silanes, as free molecules, changing the number of Si", "Core levels of SiHx, as free molecules, changing the number of H", "Core levels of the compounds SiX4, as free molecules, changing the ligands", "Core levels of the compounds MH4, as free molecules, changing the central atom M"], "definition": "A binding energy is the energy that takes one electron out of that atom's core shell, with the other electrons relaxed and the nuclei held, as in the main line of an X-ray photoelectron spectrum (XPS). It counts from the vacuum level. A shift is this line less the other, so that a positive one is a higher binding energy. Its initial-state part is the change in the depth of the shell's Kohn–Sham level without a hole, and its final-state part is the rest, which is negative where the hole is better screened. Satellites, multiplets and vibrations are left out.", "method": "Plane-wave PAW DFT in VASP 6.6.1, in r²SCAN, HSE06, RPBE and PBEsol, all on that one structure, with a cutoff of 450 eV, real-space projectors, Gaussian smearing of 0.05 eV and a cube 13 Å wide, with the Coulomb kernel cut off. The PAW files are Si_GW and H. Each energy is the difference of two self-consistent total energies, with and without the hole (ΔSCF). The hole is spherical and has no spin, and the rest of the core is frozen. The runs have no spin. The electron leaves the molecule. With a hole the bands' fillings are held, with few or no empty bands, so VASP's warnings of too few bands and of their order are expected. The energy is minimised until a step gains under 3 meV, or for at most 40 steps (twice, if those still gain over 30), in PBEsol from the ground state's orbitals, and then in each other functional from the last one's. That aims at the state which grows out of the ground state, though where the hole pulls an empty level down, electrons can drift into it. Charges are Bader's, from critic2, and count the hole's own. They're only a rough guide to a shift, since a hole makes its atom's basin swell, and the border between two atoms of one element moves easily.", "scale": "The calculation gives only differences, so each functional is made to match one measured line of each element, which no shift depends on: Si 2p3/2 at 107.1 eV in SiH4 gas (our estimate from the 107.3 eV that Ozaki et al., 2016 give for Si 2p, which we take for the doublet's centre).", "known_errors": "Our lab check was on free molecules. r²SCAN missed 90 measured shifts between two gases or two atoms of one by 0.14 eV on average, or 7% of their mean size (HSE06 by 0.16 eV, RPBE by 0.21 eV and PBEsol by 0.17 eV), and by 0.8 at most, and had the right sign in 86 of the 86 of 0.2 eV or more. That met our own marks. On the molecules by which we chose the PAW files, r²SCAN's shifts differed on average from those of all-electron PySCF, whose whole core relaxes, by 0.18 eV for Si (7%; 6 molecules; 0.11 eV in the final-state part alone). A line also depends on its structure: bonds 0.02 Å shorter moved one molecule's Hf 4f by 0.22 eV.", "second_code": "PySCF's runs here only serve as the reference for other gases' shifts.", "lines": [{"line": "Si 2p3/2", "atom": "Si1", "which_is": "Si bonded to 4 H", "atoms_like_it_with_itself": 1, "bond_lengths_ang": {"H": [1.48, 1.48, 1.48, 1.48]}, "binding_energy_eV": {"r²SCAN": 107.1, "HSE06": 107.1, "RPBE": 107.1, "PBEsol": 107.1}, "in_r²SCAN": {"bader_charge_without_and_with_the_hole_e": [2.6, 1.66]}}], "structure": {"about": "In Å. The atoms with lines are numbered.", "atoms": ["Si1 0.00 0.00 0.00", "H 0.26 -1.37 -0.50", "H -1.45 0.16 0.26", "H 0.43 0.98 -1.02", "H 0.76 0.22 1.25"]}, "run_times": ["a molecule's ground state and core hole in PySCF, in r²SCAN (5 atoms): 11 s on 16 vCPUs (AMD EPYC).", "a molecule's ground state and core hole in PySCF, in CCSD(T) (5 atoms): 12 s on 16 vCPUs (Intel Xeon)."]}